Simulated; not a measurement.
{"formula": "Li2NpO4", "space_group": "Pnma", "property": "relaxed structure and formation energy", "method": {"name": "r²SCAN+U (U = 1 eV on Np)", "program": "dft", "known_error": "On 18 oxides and halides of Np and Pu in our tests, each left out of the fit of its elements' energies, it missed measured formation enthalpies by 0.04 eV per atom on average, but, partly against estimated enthalpies, it put some halides 0.05 to 0.27 too low."}, "notes": ["A learned potential took the relaxation's first steps, and DFT finished it. No distortion of lower symmetry was looked for, except any that an order of spins or orbitals brings, so the crystal may be unstable against one.", "The values with spin–orbit coupling rest on a further run, with no atom moved and the spins started along c. All the others leave it out.", "The hull is built from a list of measured and predicted phases of these elements, in the same method. Most of those were relaxed by a learned potential and then loosely by DFT, which in a few left the potential's cell as it was.", "The energies of the metals with a U, and of O₂, F₂ and Cl₂, each have a shift that is fitted to measured formation enthalpies.", "A label such as Li1 counts that element's sites, in the structure's order.", "The formation energy is relative to bcc Li, Np's fitted energy and O₂'s fitted energy.", "Our list of phases has no other structure of this formula, so none was compared.", "The moments on neptunium are the spins alone, without the orbital moment, which opposes the spin and is usually as large or larger. The real moments on neptunium, and their order, may be quite different, or they may vanish.", "Neptunium has no stable isotope, so this crystal is radioactive.", "The formation energy isn't corrected for spin–orbit coupling.", "In our tests on NpO₂ and PuO₂, the gap in r²SCAN+U was 0.9 to 1.4 eV too narrow (against the measured gaps in McCleskey et al., J. Appl. Phys. 113, 013515, 2013).", "With spin–orbit coupling a gap in r²SCAN+U is usually too narrow, so it needn't be nearer the real one than the gap without.", "r²SCAN+U can choose the wrong magnetic order, or give one to a crystal that really has none."], "caution": "Some of these results are doubtful; see the notes after them.", "structure": {"cell": {"a": 10.422, "b": 6.024, "c": 5.097}, "sites": [["Li", "4a", 0, 0, 0], ["Li", "4c", 0.0756, 0.25, 0.4586], ["Np", "4c", 0.2609, 0.25, 0.0121], ["O", "4c", 0.1029, 0.25, 0.8244], ["O", "4c", 0.4117, 0.25, 0.2163], ["O", "8d", 0.1633, 0.0127, 0.2647]], "relaxed_in": "r²SCAN+U (U = 1 eV on Np)", "before_relaxation": {"source": "a guess, made by putting other elements into another crystal's structure, and relaxing or resizing it with learned potentials", "space_group": "Pnma", "cell": {"a": 10.456, "b": 6.005, "c": 5.09}, "sites": [["Li", "4a", 0, 0, 0], ["Li", "4c", 0.0761, 0.25, 0.458], ["Np", "4c", 0.2609, 0.25, 0.0107], ["O", "4c", 0.1021, 0.25, 0.8234], ["O", "4c", 0.413, 0.25, 0.2132], ["O", "8d", 0.1659, 0.0124, 0.2624]]}}, "values": {"formation_energy_eV_per_atom": -2.728, "energy_above_hull_meV_per_atom": 0, "band_gap_eV": 2.41, "gap_is_direct": false, "least_direct_gap_eV": 2.47, "density_g_per_cm3": 6.54, "volume_Å3_per_atom": 11.43, "magnetic_order": "antiferromagnetic", "kind_of_order_is_decided_in_this_method": true, "net_moment_μB_per_formula_unit": 0.0, "band_gap_with_spin_orbit_eV": 2.03, "dimensions_of_bonding": 3, "is_polar": false, "nearest_neighbours_Å": {"Np–O": 1.88, "Li–O": 1.89}, "neighbours": {"Li1": "6 O (2 at 2.05, 2 at 2.17 and 2 at 2.28 Å) [LiO₆ octahedron, uneven bonds, angles 81 to 99°]", "Li2": "4 O (1 at 1.89, 1 at 1.93 and 2 at 1.96 Å) [LiO₄ tetrahedron, angles 93 to 126°]", "Np": "6 O (2 at 1.88 to 1.90 and 4 at 2.17 to 2.18 Å, the nearest two 177° apart) [NpO₆ octahedron, uneven bonds, angles 82 to 94°]", "O1": "3 Li (1 at 1.89 and 2 at 2.05 Å) and 1 Np at 1.90 Å", "O2": "1 Np at 1.88 Å and 3 Li (1 at 1.93 and 2 at 2.28 Å)", "O3": "2 Li at 1.96 and 2.17 Å and 2 Np at 2.17 and 2.18 Å"}, "shortest_distances_of_other_pairs_Å": {"Li–Li": 2.89, "Li–Np": 2.98, "Np–Np": 3.95}, "lowest_mixture_of_other_formulas": [{"formula": "Li4NpO5", "space_group": "I4/m", "share_of_atoms": 0.714, "formation_energy_eV_per_atom": -2.602, "structure_is_from": "the Materials Project"}, {"formula": "NpO3", "space_group": "I4/mcm", "share_of_atoms": 0.286, "formation_energy_eV_per_atom": -2.846, "structure_is_by_analogy": true}], "energy_above_that_mixture_meV_per_atom": -56}, "measured": ["Measured on Li2NpO4 (phase not stated): formation enthalpy -1828.2 kJ/mol (298.15 K)."], "notes_on_the_results": {"notes": ["Through its 6 O, Li1 shares edges with 4 Li and 2 Np, and corners with 2 Li (Li–O–Li 111°) and 4 Np. Through its 4 O, Li2 shares edges with 2 Li and 1 Np, and corners with 2 Li (Li–O–Li 111°) and 4 Np. Through its 6 O, Np shares edges with 3 Li, and corners with 8 Li and 4 Np (Np–O–Np 131°).", "The relaxed crystal is itself among the listed phases, one built by analogy with a form of Li₂UO₄.", "Occupations of the f shells' natural orbitals, out of 1 for each spin, with U = 1 eV on Np: Np, majority 1.00, 0.52, 0.29 × 2, 0.15 × 2, 0.09 and minority 0.44, 0.21 × 2, 0.13 × 2, 0.08, 0.00. These 5f orbitals are found without spin–orbit coupling, which would mix them, so the real states are combinations of them.", "The electrons with a U may settle in several states, and this is the lowest that a search found in this cell.", "The band gap is indirect, from the zone-boundary point k = (0, 0.5, 0) to the zone-boundary point k = (0, 0.5, 0.5). The least direct gap lies at Γ. Here k is in the reciprocal axes of the conventional cell."]}, "run_times": {"relaxation_and_ground_state": ["The learned potential PET-OMat, first guess at the structure, which DFT may not use (28 atoms): 9 s on 4 vCPUs (AMD EPYC).", "r²SCAN+U single point, 9 runs (28 atoms): from 50 s (36 k-points, spin-polarised) to 2.1 min (36 k-points, spin-polarised, light settings) on 4 vCPUs, summing to 12 min.", "r²SCAN+U single point, 15 runs (spin-polarised): from 17 s (28 atoms, 36 k-points, light settings) to 1.9 min (28 atoms, 120 k-points) on 16 vCPUs, summing to 11 min.", "r²SCAN+U search for the lowest filling of the orbitals, 2 runs (28 atoms, 8 k-points, spin-polarised, light settings): 31 to 39 s each on 4 vCPUs (Intel Xeon).", "r²SCAN+U relaxation (28 atoms, 36 k-points, spin-polarised, 7 steps): 89 s on 16 vCPUs (Intel Xeon).", "r²SCAN+U single point with band energies, 4 runs (28 atoms, spin-polarised): from 34 s (120 k-points, bands at 10 k-points) to 80 s (120 k-points, bands at 73 k-points) on 16 vCPUs, summing to 3.3 min.", "r²SCAN+U+SOC single point with band energies, 2 runs (28 atoms, 24 k-points): 2.6 min (bands at 13 k-points) and 19 min (with a search for the band edges over many further k-points) on 16 vCPUs (AMD EPYC).", "Together these used 11 vCPU-hours."]}}